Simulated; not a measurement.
{"formula": "YVO3", "space_group": "Pnma", "property": "surface energy and band edges", "of": {"face": "(0 1 0)", "termination": "half a plane of V, with O at 0.43 Å beneath it as cut"}, "method": {"name": "r²SCAN+U (U = 1 eV on V) on a slab", "program": "dft"}, "notes": ["The cut leaves half of one plane on each side, and a face that ends in a whole plane can have very different values.", "The cut breaks 20.0 V–O (1.98 to 2.09 Å) and 13.3 Y–O (2.66 Å) bonds per nm², for the two new faces together.", "In the slab, the orbitals that have a U started from the crystal's own filling. The free atoms were slightly shaken. The outer ions' other fillings weren't searched, and one may lie lower.", "The slab is bare and stoichiometric. A learned potential (PET-OMat) chose its cut and starting positions, from which r²SCAN+U relaxed it.", "The remaining notes are on the crystal's structure and ground state.", "In our tests on oxides, the gap in r²SCAN with a U missed measured ones by 0.5 eV on average, and was about as often too wide as too narrow.", "r²SCAN+U can choose the wrong magnetic order, or give one to a crystal that really has none."], "caution": "Some of these results are doubtful; see the notes after them.", "values": {"surface_energy_J_per_m2": null, "ionisation_energy_eV": null, "electron_affinity_eV": null}, "structure": {"cell": {"a": 5.683, "b": 7.534, "c": 5.273}, "sites": [["Y", "4c", 0.0711, 0.25, 0.4808], ["V", "4a", 0, 0, 0], ["O", "4c", 0.4559, 0.25, 0.6141], ["O", "8d", 0.189, 0.5567, 0.695]], "relaxed_in": "r²SCAN+U (U = 1 eV on V)", "starting_structure": "a measured one from the Crystallography Open Database", "slab": {"atoms": 80, "thickness_A": 15.1, "surface_cell": {"a": 5.68, "b": 10.55, "gamma": 90.0}}}, "ground_state": {"method": "r²SCAN+U", "program": "dft", "energy_above_hull_meV_per_atom": 0, "magnetic_order": "ferromagnetic"}, "notes_on_the_results": {"notes": ["The slab, or the cell that it's set against, may not have kept the crystal's state of spins and orbitals. So its figures are unreliable, and none is given as a value."], "on_the_method": {"known_error": "None applies, since it gives no value."}}, "run_times": {"this_property": ["The learned potential PET-OMat, first guess at the structure, which DFT may not use (20 atoms): 10 s on 4 vCPUs (Intel Xeon).", "The learned potential PET-OMat, screening and relaxations of candidate slabs, 4 runs: from 59 s (at most 96 atoms, 1 face) to 3.1 min (at most 200 atoms, 2 faces) on 16 vCPUs (AMD EPYC), summing to 7.7 min.", "r²SCAN+U relaxation in a fixed cell, with its SCF unconverged, 2 runs (80 atoms, spin-polarised, cell with vacuum): 21 min (9 k-points) and 41 min (12 k-points) on 16 vCPUs (AMD EPYC).", "r²SCAN+U relaxation in a fixed cell, with its SCF unconverged (80 atoms, 12 k-points, spin-polarised, cell with vacuum): 6.3 h on 32 vCPUs (AMD EPYC).", "r²SCAN+U relaxation in a fixed cell, 2 runs (80 atoms, spin-polarised, cell with vacuum): 3.5 h (9 k-points, 10 steps) and 3.5 h (12 k-points, 9 steps) on 32 vCPUs.", "r²SCAN+U relaxation in a fixed cell, 5 runs (spin-polarised): from 8.5 min (20 atoms, 156 k-points, 4 steps) to 29 min (60 atoms, 15 k-points, cell with vacuum, 6 steps) on 16 vCPUs, summing to 74 min.", "r²SCAN+U single point, 10 runs (spin-polarised): from 34 s (20 atoms, 156 k-points) to 44 min (80 atoms, 12 k-points, cell with vacuum) on 16 vCPUs, summing to 76 min.", "r²SCAN+U single point, 2 runs (60 atoms, spin-polarised, cell with vacuum): 82 min (30 k-points) and 2.3 h (110 k-points) on 32 vCPUs.", "r²SCAN+U single point with band energies (60 atoms, 24 k-points, bands at 29 k-points, spin-polarised, cell with vacuum): 25 min on 16 vCPUs (Intel Xeon).", "r²SCAN+U single point with band energies, 2 runs (20 atoms, bands at 1 k-point, spin-polarised): 36 s (36 k-points) and 85 s (96 k-points) on 4 vCPUs (Intel Xeon).", "HSE06 single point with band energies (20 atoms, 36 k-points, bands at 3 k-points, spin-polarised): 4.7 min on 16 vCPUs (AMD EPYC).", "HSE06 single point (40 atoms, 12 k-points, spin-polarised, cell with vacuum): 3.9 h on 16 vCPUs (AMD EPYC).", "r²SCAN+U single point, with its SCF unconverged (60 atoms, 30 k-points, spin-polarised, cell with vacuum): 14 min on 16 vCPUs (AMD EPYC).", "Together these used 677 vCPU-hours.", "These runs were for 4 cuts of its faces together."]}}